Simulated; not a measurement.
{"formula": "LuTa3O9", "space_group": "Pnma", "property": "Bader charges", "method": {"name": "r²SCAN, with Bader's analysis of the density", "program": "our DFT code", "known_error": "In our tests on over 100 crystals, our DFT code's and VASP's mean charges of an element differed by 0.01 e in the median, and by about 0.3 e at most, in perchlorates, where our DFT code's match a calculation with all the electrons."}, "notes": ["Sites are numbered by element in the order of the structure's list, and are given only where an element's atoms differ by 0.05 e or more.", "A Bader charge is not an oxidation state: in a salt it's usually smaller, and in an alloy it also counts how the atoms share the space.", "Our own script averages the atoms' charges, and gives any maximum of the density on a bond between two like atoms of a non-metal or metalloid to those atoms.", "The values leave out spin–orbit coupling.", "The remaining notes are on the crystal's structure and ground state.", "In a wide-gap oxide of Ti, V, Nb, Ta, Mo or W, the gap in r²SCAN is typically 0 to 15% below the measured edge of absorption, by our tests."], "caution": "The crystal's structure or ground state is in some doubt; see the notes after the results.", "structure": {"cell": {"a": 6.365, "b": 7.535, "c": 12.423}, "sites": [["Lu", "4c", 0.0594, 0.25, 0.4651], ["Ta", "4a", 0, 0, 0], ["Ta", "8d", 0.1948, 0.0027, 0.7116], ["O", "4c", 0.1469, 0.25, 0.663], ["O", "4c", 0.3023, 0.25, 0.1903], ["O", "4c", 0.4226, 0.25, 0.4702], ["O", "8d", 0.0075, 0.0505, 0.8423], ["O", "8d", 0.1136, 0.0426, 0.3315], ["O", "8d", 0.2016, 0.534, 0.5344]], "relaxed_in": "r²SCAN", "starting_structure": "a calculated one from the Materials Project"}, "values": {"mean_charges_e": {"Lu": 2.29, "Ta": 3.05, "O": -1.27}, "charges_of_unlike_sites_e": {"O1": -1.29, "O2": -1.22, "O3": -1.29, "O4": -1.26, "O5": -1.25, "O6": -1.31}, "mean_basin_volumes_Å3": {"Lu": 11.8, "Ta": 8.9, "O": 12.3}}, "ground_state": {"method": "r²SCAN", "program": "our DFT code", "energy_above_hull_meV_per_atom": 21, "magnetic_order": "none"}, "notes_on_the_results": {"notes": ["The remaining notes are on the crystal's structure and ground state.", "Another structure of this formula, one from the Materials Project in space group P2_1/m, lies 16 meV per atom below the crystal."]}, "run_times": {"this_property": ["Our DFT code, r²SCAN single point with Bader charges (52 atoms, 90 k-points): 46 s on 16 vCPUs (AMD EPYC)."]}}